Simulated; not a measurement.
{"formula": "Au3Sn2Bi", "space_group": "P2_1/m", "property": "relaxed structure and formation energy", "method": {"name": "r²SCAN", "program": "our DFT code", "known_error": "On alloys and other crystals with few anions or none in our tests, it missed measured formation enthalpies by 0.05 eV per atom and volumes by 1.5% on average. Its competing phases and elements may have used any of our builds. Put on one zero, their energies agreed within 0.13 meV per atom in nine of ten, but about one magnetic run in fifty ended in another state."}, "notes": ["The hull is built from a list of measured and predicted phases of these elements, in the same method. Most of those were relaxed by a learned potential and then loosely by DFT, which in a few left the potential's cell as it was.", "In our tests the cohesive energies of 22 transition metals missed by 0.4 eV per atom on average, and a compound carries its elements' errors in proportion.", "Without spin–orbit coupling, which lowers free atoms of Tl, Pb, Bi and Po, the cohesive energy is too high.", "The states at the Fermi level are averaged over about 0.1 eV.", "A label such as Au1 counts that element's sites, in the structure's order.", "The formation energy is relative to fcc Au, grey Sn and rhombohedral Bi.", "Our list of phases has no other structure of this formula, so none was compared.", "r²SCAN puts grey tin, the reference for Sn, about 0.1 eV per atom too far below white tin, the metal (against the real difference in Mehl et al., arXiv:2010.07168). So a metal's formation energy can be about 0.1 eV too high for each Sn atom, as our fit to measured intermetallics also finds, with a wide scatter. That changes its energy above the hull only where elemental Sn is a competing phase."], "structure": {"cell": {"a": 7.425, "b": 4.237, "c": 9.459, "beta": 105.64}, "sites": [["Au", "2e", 0.1395, 0.25, 0.1514], ["Au", "2e", 0.268, 0.25, 0.511], ["Au", "2e", 0.37, 0.25, 0.8313], ["Sn", "2e", 0.5127, 0.25, 0.3306], ["Sn", "2e", 0.7446, 0.25, 0.0078], ["Bi", "2e", 0.9632, 0.25, 0.6603]], "relaxed_in": "r²SCAN", "before_relaxation": {"source": "a calculated one from the Alexandria database", "space_group": "P2_1/m", "cell": {"a": 7.535, "b": 4.15, "c": 9.79, "beta": 105.27}, "sites": [["Au", "2e", 0.1283, 0.25, 0.1419], ["Au", "2e", 0.2667, 0.25, 0.516], ["Au", "2e", 0.3709, 0.25, 0.8247], ["Sn", "2e", 0.4943, 0.25, 0.3285], ["Sn", "2e", 0.7348, 0.25, 0.0094], ["Bi", "2e", 0.9635, 0.25, 0.661]]}}, "values": {"formation_energy_eV_per_atom": -0.048, "energy_above_hull_meV_per_atom": 45, "cohesive_energy_eV_per_atom": 3.23, "band_gap_eV": 0.0, "states_at_fermi_level_per_eV_per_atom": 0.43, "unenhanced_sommerfeld_coefficient_mJ_per_K2_per_mol_of_atoms": 1.03, "density_g_per_cm3": 12.02, "volume_Å3_per_atom": 23.88, "magnetic_order": "none", "formation_energy_with_spin_orbit_eV_per_atom": -0.037, "band_gap_with_spin_orbit_eV": 0.0, "states_at_fermi_level_with_spin_orbit_per_eV_per_atom": 0.42, "dimensions_of_bonding": 3, "is_polar": false, "nearest_neighbours_Å": {"Au–Sn": 2.81, "Au–Bi": 2.93}, "neighbours": {"Au1": "4 Sn (1 at 2.83, 2 at 2.86 and 1 at 2.88 Å), 2 Bi at 3.00 Å and 1 Au at 3.28 Å", "Au2": "3 Sn (1 at 2.81 and 2 at 2.84 Å), 2 Au at 2.92 and 3.28 Å and 3 Bi (2 at 2.93 and 1 at 2.97 Å)", "Au3": "5 Sn (1 at 2.83, 2 at 2.87 and 2 at 2.88 Å), 1 Au at 2.92 Å and 1 Bi at 3.02 Å", "Sn1": "6 Au at 2.81 to 2.88 Å [distorted trigonal prism]", "Sn2": "6 Au at 2.83 to 2.88 Å [octahedron, angles 81 to 99°]", "Bi": "6 Au at 2.93 to 3.02 Å [distorted trigonal prism]"}, "shortest_distances_of_other_pairs_Å": {"Bi–Bi": 3.86, "Sn–Sn": 3.88, "Sn–Bi": 3.91}, "lowest_mixture_of_other_formulas": [{"formula": "Au2SnBi", "space_group": "Pmmn", "share_of_atoms": 0.667, "formation_energy_eV_per_atom": -0.075, "structure_is_from": "Alexandria"}, {"formula": "AuSn", "space_group": "P6_3/mmc", "share_of_atoms": 0.333, "formation_energy_eV_per_atom": -0.13, "structure_is_from": "the Materials Project"}], "energy_above_that_mixture_meV_per_atom": 45}, "notes_on_the_results": {"notes": ["DFT reaches this structure both by itself and after a learned potential has taken the relaxation's first steps. No distortion of lower symmetry was looked for, except any that an order of spins or orbitals brings, so the crystal may be unstable against one.", "The values with spin–orbit coupling rest on a further run, with no atom moved. All the others leave it out. In our tests on six compounds, our DFT code and VASP differed by 0.01 eV per atom on average in the coupling's effect on the formation energy. The coupling's change in the states at the Fermi level is only rough, above all near a band's edge, since its tetrahedra aren't corrected for the bands' curvature.", "No lower state came from starting with parallel spins."]}, "run_times": {"relaxation_and_ground_state": ["The learned potential PET-MAD, first guess at the structure, which DFT may not use (12 atoms): 17 s on 4 vCPUs (AMD EPYC).", "Our DFT code, r²SCAN single point, 4 runs (12 atoms): from 22 s (36 k-points, spin-polarised) to 25 s (120 k-points, light settings) on 4 vCPUs (Intel Xeon), summing to 95 s.", "Our DFT code, r²SCAN single point, 6 runs (12 atoms): from 14 s (120 k-points, spin-polarised, light settings) to 23 s (320 k-points) on 16 vCPUs (Intel Xeon), summing to 2.0 min.", "Our DFT code, r²SCAN relaxation, 4 runs (12 atoms): from 16 s (48 k-points, 5 steps) to 75 s (320 k-points, 6 steps) on 16 vCPUs (Intel Xeon), summing to 2.6 min.", "Our DFT code, r²SCAN single point with band energies (12 atoms, 144 k-points, bands at 234 k-points): 22 s on 16 vCPUs (Intel Xeon).", "Our DFT code, r²SCAN single point with density of states (12 atoms, 72 k-points, 576-point k-mesh for the density of states): 36 s on 16 vCPUs (Intel Xeon).", "Our DFT code, r²SCAN+SOC single point with density of states (12 atoms, 72 k-points, 576-point k-mesh for the density of states): 1.9 min on 16 vCPUs (Intel Xeon).", "Together these used 2.1 vCPU-hours."]}}